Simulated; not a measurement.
{"formula": "Ge7Si25", "space_group": "P1", "property": "Seebeck coefficient against doping and temperature", "of": {"carriers": "holes"}, "method": {"name": "Boltzmann equation at a constant relaxation time, on r²SCAN's bands with spin–orbit coupling", "program": "The DFT code and BoltzTraP2 26.3.1", "known_error": "In our tests on 18 doped crystals with gaps under 1 eV in r²SCAN, it missed 76 measured coefficients by 24 μV/K in the median, and nine in ten by under 100. Our checks add no k-points between the lines that a note describes, so a value can occasionally be off by several times what they show, above all where many bands cross near an edge, as in a supercell."}, "notes": ["Each mass is that of one parabolic band with as many holes and the same conductivity or Seebeck coefficient. Those are of the holes alone, and count the undoped crystal's own among them.", "The values without an axis are for grains of all orientations side by side. In so low a symmetry the axes are the conductivity's principal ones, which are found anew at each doping and temperature.", "While one sign of carrier conducts, the coefficient depends on how the relaxation time changes with energy, and not on its length. The second set of values has scattering in proportion to the density of states, which in doped crystals missed measurements by more, nearly always falling short, and sometimes had the wrong sign.", "Doping only moves the Fermi level in the static crystal's bands, which is crude at 10²¹ per cm³. Phonon drag and polarons are left out, and whether the crystal can be so doped or so heated isn't calculated."], "caution": "Some of these results are doubtful; see the notes after them.", "structure": {"cell": {"a": 7.762, "b": 8.677, "c": 11.642, "alpha": 107.35, "beta": 90.01, "gamma": 116.57}, "sites": [["Ge", "1a", 0, 0, 0], ["Ge", "1a", 0.0375, 0.5658, 0.1286], ["Ge", "1a", 0.309, 0.1231, 0.747], ["Ge", "1a", 0.4374, 0.3738, 0.2505], ["Ge", "1a", 0.5945, 0.1821, 0.875], ["Ge", "1a", 0.6874, 0.8759, 0.2529], ["Ge", "1a", 0.7506, 0.5036, 0], ["Si", "1a", 0.0639, 0.6243, 0.7502], ["Si", "1a", 0.0932, 0.19, 0.8745], ["Si", "1a", 0.1254, 0.2509, 0.5012], ["Si", "1a", 0.1536, 0.8068, 0.6235], ["Si", "1a", 0.1919, 0.8805, 0.2548], ["Si", "1a", 0.2166, 0.4372, 0.377], ["Si", "1a", 0.2522, 0.4998, 0.9981], ["Si", "1a", 0.2821, 0.0585, 0.1259], ["Si", "1a", 0.3451, 0.687, 0.8748], ["Si", "1a", 0.3745, 0.7493, 0.5008], ["Si", "1a", 0.4083, 0.3161, 0.6234], ["Si", "1a", 0.4684, 0.9411, 0.38], ["Si", "1a", 0.499, 0.9956, 0.0025], ["Si", "1a", 0.5281, 0.5622, 0.1241], ["Si", "1a", 0.5626, 0.6259, 0.7488], ["Si", "1a", 0.6278, 0.2527, 0.5021], ["Si", "1a", 0.657, 0.8115, 0.6237], ["Si", "1a", 0.7219, 0.4376, 0.3766], ["Si", "1a", 0.7805, 0.0645, 0.1269], ["Si", "1a", 0.815, 0.1227, 0.7478], ["Si", "1a", 0.8432, 0.6866, 0.8707], ["Si", "1a", 0.8755, 0.748, 0.5001], ["Si", "1a", 0.9077, 0.3129, 0.6261], ["Si", "1a", 0.9374, 0.3735, 0.2525], ["Si", "1a", 0.9726, 0.9389, 0.3784]], "relaxed_in": "r²SCAN", "starting_structure": "a calculated one from the Open Quantum Materials Database"}, "values": {"net_doping_per_cm3": [1e+18, 1e+19, 1e+20, 1e+21], "seebeck_coefficient_microvolt_per_K": {"300 K": [473, 282, 125, 31], "600 K": [575, 387, 202, 62], "900 K": [177, 420, 250, 88]}, "seebeck_coefficient_with_scattering_by_density_of_states_microvolt_per_K": {"300 K": [382, 200, 77, 18], "600 K": [500, 311, 143, 36], "900 K": [225, 359, 191, 53]}, "seebeck_coefficient_by_axis_microvolt_per_K": {"best conducting": {"300 K": [469, 279, 124, 34], "600 K": [574, 385, 201, 65], "900 K": [166, 420, 252, 90]}, "second": {"300 K": [474, 282, 125, 33], "600 K": [576, 388, 203, 63], "900 K": [180, 420, 251, 88]}, "third": {"300 K": [475, 285, 126, 26], "600 K": [577, 388, 202, 58], "900 K": [187, 419, 248, 85]}}, "conductivity_over_relaxation_time_1e18_per_ohm_m_s": {"300 K": [0.08, 0.8, 8.1, 74], "600 K": [0.081, 0.8, 8.0, 74], "900 K": [0.23, 0.82, 7.8, 71]}, "conductivity_over_relaxation_time_by_axis_1e18_per_ohm_m_s": {"best conducting": {"300 K": [0.083, 0.83, 8.2, 78], "600 K": [0.083, 0.82, 8.1, 77], "900 K": [0.24, 0.83, 8.0, 75]}, "second": {"300 K": [0.08, 0.8, 8.1, 77], "600 K": [0.082, 0.81, 8.1, 76], "900 K": [0.23, 0.83, 8.0, 73]}, "third": {"300 K": [0.076, 0.76, 7.8, 69], "600 K": [0.078, 0.78, 7.8, 68], "900 K": [0.22, 0.79, 7.6, 67]}}, "undoped_seebeck_coefficient_microvolt_per_K": {"300 K": null, "600 K": -33, "900 K": -2}, "undoped_seebeck_coefficient_with_scattering_by_density_of_states_microvolt_per_K": {"300 K": null, "600 K": null, "900 K": 83}, "undoped_seebeck_coefficient_by_axis_microvolt_per_K": {"best conducting": {"300 K": -206, "600 K": null, "900 K": -16}, "second": {"300 K": null, "600 K": -44, "900 K": 2}, "third": {"300 K": null, "600 K": null, "900 K": 8}}, "undoped_conductivity_over_relaxation_time_1e18_per_ohm_m_s": {"300 K": 3.6e-06, "600 K": 0.011, "900 K": 0.22}, "undoped_conductivity_over_relaxation_time_by_axis_1e18_per_ohm_m_s": {"best conducting": {"300 K": 3.9e-06, "600 K": 0.012, "900 K": 0.22}, "second": {"300 K": 3.9e-06, "600 K": 0.012, "900 K": 0.22}, "third": {"300 K": 3.1e-06, "600 K": 0.01, "900 K": 0.2}}, "undoped_carriers_of_each_sign_per_cm3": {"300 K": 21000000000000.0, "600 K": 6.8e+16, "900 K": 1.4e+18}, "fermi_level_below_the_valence_band_top_eV": {"300 K": [-0.06, 0.0, 0.1, 0.36], "600 K": [-0.2, -0.08, 0.07, 0.35], "900 K": [-0.3, -0.18, 0.02, 0.34]}, "conductivity_mass_in_electron_masses": {"300 K": [0.35, 0.35, 0.35, 0.38], "600 K": [0.35, 0.35, 0.35, 0.38], "900 K": [0.36, 0.36, 0.36, 0.39]}, "seebeck_mass_in_electron_masses": {"300 K": [0.85, 0.88, 1.0, 1.0], "600 K": [1.0, 1.0, 1.1, 1.1], "900 K": [1.0, 1.0, 1.1, 1.0]}, "highest_power_factor_over_relaxation_time_1e10_W_per_m_K2_s": {"300 K": 13, "600 K": 38, "900 K": 65}, "doping_at_that_power_factor_per_cm3": {"300 K": 2e+20, "600 K": 3e+20, "900 K": 4e+20}, "seebeck_coefficient_at_that_power_factor_microvolt_per_K": {"300 K": 95, "600 K": 130, "900 K": 144}, "with_a_coefficient_of_at_least_100_microvolt_per_K": {"highest_power_factor_over_relaxation_time_1e10_W_per_m_K2_s": {"300 K": 13}, "doping_at_that_power_factor_per_cm3": {"300 K": 2e+20}, "seebeck_coefficient_at_that_power_factor_microvolt_per_K": {"300 K": 101}}, "gap_of_these_bands_eV": 0.7}, "ground_state": {"method": "r²SCAN", "program": "dft", "energy_above_hull_meV_per_atom": 6, "magnetic_order": "none"}, "notes_on_the_results": {"notes": ["The undoped crystal's own electrons and holes change the coefficient by 10 μV/K or more up to 10¹⁹ per cm³ at 900 K, and the second set's often at heavier doping and lower temperature too. Those values hang on the gap, and on giving electrons and holes the same relaxation time. r²SCAN usually makes a gap too narrow. HSE06 gives these bands a gap of 1.04 eV.", "The bands have a gap of 0.70 eV, against a gap of 0.73 eV without spin–orbit coupling.", "Within 0.3 eV of their top, the valence bands have maxima at Γ (one valley, shared by 2 bands) and at Γ (one valley, 0.11 eV lower).", "The sums count the calculated bands' states within 1.2 eV of the band edges, with BoltzTraP2's limit on the Fermi function's argument (fd._FD_XMAX) set to 60. For the second set, our script finds the mean squared velocity at each energy in bins of 0.005 meV, on up to eight randomly shifted k-meshes.", "BoltzTraP2 interpolated the bands from 1,468 k-points that symmetry leaves distinct, and misses further points near the edges by about 3 meV. The crystal's lattice planes lie up to 11.0 Å apart, so each k-point near a band edge was put on a line of 12 across the zone, at right angles to those planes. As a check, the sums were repeated with lines of half as many, and with a Fourier series that is smoother from one line to the next, each time with other random shifts. That changes the given tables of Seebeck coefficients and conductivities by 5% or less, with a coefficient's size taken as at least 86 μV/K and at most 500. Any that it changes by over 5%, or doesn't give, is null, as is an axis's coefficient wherever its conductivity is. So is any mass or power factor that rests on one, or itself changes by over 10%, or whose best doping isn't settled.", "The undoped values hang on the gap, and the coefficient above all on the assumption that electrons and holes have the same relaxation time. At 900 K the two sets disagree even in its sign, so the bands alone don't settle it. At 300 and 600 K they hold only for a perfect crystal, since a real one's defects can outnumber so few carriers.", "The highest power factor is sought among the dopings of 10¹⁷ to 10²¹ per cm³ that give the coefficient the carriers' own sign, and leave the Fermi level within 0.5 eV of the gap. At 300 K its coefficient is under 100 μV/K in size, so the carriers' own conduction of heat would leave a poor thermoelectric.", "The remaining notes are on the crystal's structure and ground state.", "At its size, the gap in r²SCAN is typically 20 to 40% too narrow, by our tests, and can be under half the real one."]}, "run_times": {"this_property": ["r²SCAN+SOC single point with band energies, 5 runs (32 atoms, 48 k-points): from 2.0 min (bands at 38 k-points) to 4.6 min (bands at 133 k-points) on 16 vCPUs, summing to 19 min.", "r²SCAN+SOC single point with band energies, 6 runs (32 atoms, 48 k-points): from 6.5 min to 25 min (both of those: bands at 161 k-points) on 16 vCPUs (Intel Xeon), summing to 67 min.", "BoltzTraP2, band interpolation and Boltzmann transport, 3 runs (32 atoms, 32 bands): from 18 s (1,468 irreducible k-points) to 41 s (1,264 irreducible k-points) on 4 vCPUs (Intel Xeon), summing to 92 s.", "BoltzTraP2, band interpolation and search for valleys (32 atoms, 32 bands, 511 irreducible k-points): 4 s on 4 vCPUs (AMD EPYC).", "Together these used 23 vCPU-hours."]}}